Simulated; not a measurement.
{"formula": "Na2AgMnF8", "space_group": "Cmmm", "property": "relaxed structure and formation energy", "method": {"name": "r²SCAN+U (U = 1.7 eV on Mn)", "program": "dft", "known_error": "On oxides and halides with a U in our tests, it missed measured formation enthalpies by 0.03 eV per atom and volumes by 1% on average. Its competing phases and elements may have used any of our builds. Put on one zero, their energies agreed within 0.13 meV per atom in nine of ten, but about one magnetic run in fifty ended in another state."}, "notes": ["A learned potential took the relaxation's first steps, and DFT finished it. No distortion of lower symmetry was looked for, except any that an order of spins or orbitals brings, so the crystal may be unstable against one.", "The hull is built from a list of measured and predicted phases of these elements, in the same method. Most of those were relaxed by a learned potential and then loosely by DFT, which in a few left the potential's cell as it was.", "The energies of the metals with a U, and of O₂, F₂ and Cl₂, each have a shift that is fitted to measured formation enthalpies.", "In our tests on fluorides of Cr and Co, the method favoured the metal's higher valence by about 0.2 eV per metal atom, which bears on the energy above the hull.", "A label such as F1 counts that element's sites, in the structure's order.", "The formation energy is relative to bcc Na, fcc Ag, Mn's fitted energy and F₂'s fitted energy.", "Our list of phases has no other structure of this formula, so none was compared.", "Its gap is called direct or indirect in the zone of the magnetic cell, which is twice as large as the crystal's primitive cell and folds its bands.", "r²SCAN+U can choose the wrong magnetic order, or give one to a crystal that really has none."], "caution": "Some of these results are doubtful; see the notes after them.", "structure": {"cell": {"a": 6.767, "b": 7.045, "c": 6.78}, "sites": [["Na", "4k", 0, 0, 0.2565], ["Ag", "2b", 0.5, 0, 0], ["Mn", "2c", 0.5, 0, 0.5], ["F", "4g", 0.2046, 0, 0], ["F", "4h", 0.2334, 0, 0.5], ["F", "8n", 0, 0.3234, 0.3044]], "relaxed_in": "r²SCAN+U (U = 1.7 eV on Mn)", "before_relaxation": {"source": "a calculated one from the Alexandria database", "space_group": "Cmmm", "cell": {"a": 6.898, "b": 7.245, "c": 6.917}, "sites": [["Na", "4k", 0, 0, 0.2568], ["Ag", "2b", 0.5, 0, 0], ["Mn", "2c", 0.5, 0, 0.5], ["F", "4g", 0.2049, 0, 0], ["F", "4h", 0.2333, 0, 0.5], ["F", "8n", 0, 0.3239, 0.3045]]}}, "values": {"formation_energy_eV_per_atom": -2.447, "energy_above_hull_meV_per_atom": 28, "band_gap_eV": 1.19, "gap_is_direct": false, "least_direct_gap_eV": 1.32, "density_g_per_cm3": 3.71, "volume_Å3_per_atom": 13.47, "magnetic_order": "antiferromagnetic", "kind_of_order_is_decided_in_this_method": true, "net_moment_μB_per_formula_unit": 0.0, "dimensions_of_bonding": 3, "is_polar": false, "nearest_neighbours_Å": {"Mn–F": 1.8, "Ag–F": 2.0, "Na–F": 2.22}, "neighbours": {"Na": "6 F (2 at 2.22, 2 at 2.28 and 2 at 2.30 Å) [NaF₆ octahedron, angles 77 to 98°]", "Ag": "6 F (2 at 2.00 and 4 at 2.41 Å, the nearest two 180° apart)", "Mn": "6 F (2 at 1.80 and 4 at 1.82 Å) [MnF₆ octahedron, angles 86 to 94°]", "F1": "1 Ag at 2.00 Å and 2 Na at 2.22 Å", "F2": "1 Mn at 1.80 Å and 2 Na at 2.28 Å", "F3": "1 Mn at 1.82 Å, 1 Na at 2.30 Å and 1 Ag at 2.41 Å"}, "shortest_distances_of_other_pairs_Å": {"Na–Na": 3.3, "Ag–Mn": 3.39, "Na–Mn": 3.76, "Na–Ag": 3.8}, "lowest_mixture_of_other_formulas": [{"formula": "Na2MnF6", "space_group": "P4_2/mnm", "share_of_atoms": 0.75, "formation_energy_eV_per_atom": -2.852, "structure_is_from": "OQMD"}, {"formula": "AgF2", "space_group": "Pbca", "share_of_atoms": 0.25, "formation_energy_eV_per_atom": -1.342, "structure_is_from": "the Materials Project"}], "energy_above_that_mixture_meV_per_atom": 28}, "notes_on_the_results": {"notes": ["Through its 6 F, Na shares edges with 2 Na, and corners with 4 Ag and 4 Mn. Through its 6 F, Ag shares edges with 2 Mn, and corners with 8 Na. Through its 6 F, Mn shares edges with 2 Ag, and corners with 8 Na.", "The relaxed crystal is itself among the listed phases, one from Alexandria.", "In rougher runs, whose k-points may differ, another magnetic order lies only 2.9 meV per Ag or Mn atom above the one that is given, and has a gap in r²SCAN+U that is about 0.3 eV narrower.", "Occupations of the d shells' natural orbitals, out of 1 for each spin, with U = 1.7 eV on Mn: Mn, majority 0.99 × 3, 0.40 × 2 and minority 0.29 × 2, 0.13 × 3.", "The crystal has moments on Ag, which has no U, and in our tests on such compounds the gap in r²SCAN+U was typically a third of HSE06's."]}, "run_times": {"relaxation_and_ground_state": ["The learned potential PET-OMat, first guess at the structure, which DFT may not use (12 atoms): 9 s on 4 vCPUs (AMD EPYC).", "r²SCAN+U single point, 9 runs: from 11 s (12 atoms, 108 k-points, light settings) to 37 s (12 atoms, 256 k-points, spin-polarised) on 4 vCPUs (Intel Xeon), summing to 3.2 min.", "r²SCAN+U single point, 6 runs (24 atoms, spin-polarised): from 10 s to 32 s (both of those: 64 k-points, light settings) on 16 vCPUs (Intel Xeon), summing to 1.9 min.", "r²SCAN+U relaxation, 2 runs (spin-polarised, 5 steps): 14 s (12 atoms, 108 k-points) and 26 s (24 atoms, 30 k-points) on 16 vCPUs (Intel Xeon).", "r²SCAN+U single point with band energies, 3 runs (24 atoms, 120 k-points, spin-polarised): from 16 s (bands at 20 k-points) to 37 s (bands at 95 k-points) on 16 vCPUs, summing to 89 s.", "Together these used 78 vCPU-minutes."]}}